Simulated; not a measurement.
{"formula": "BaGeV2O8", "space_group": "C2/m", "property": "phonon spectrum", "method": {"name": "harmonic phonons by finite displacements in r²SCAN", "program": "Our DFT code for the forces and phonopy 4.13 for the interpolation, with our own scripts for the force constants and sums", "known_error": "In our tests of r²SCAN, 11 of 136 crystals with a measured structure had an imaginary mode, and in 7 crystals whose lowest mode was at 20i to 73i cm⁻¹, VASP's lay within 9 cm⁻¹ of it."}, "notes": ["The force constants are from frozen waves at 6 distinct wavevectors, on a superlattice that is at least 10 Å across.", "The LO–TO splitting is from Born charges and ε∞ found by perturbation theory in our DFT code with r²SCAN.", "The optical frequencies at Γ are without the shift of the longitudinal modes.", "The zone's boundary is listed only where a wave doubles the cell.", "The dispersion's lines are in the reciprocal axes of the conventional cell, and run from Γ up to the wave that doubles the primitive cell. A point with * is interpolated, which is least sure for the lowest branches, and can make a real mode imaginary. At ζ = 0 the longitudinal modes have their shift for that direction.", "A negative frequency is an imaginary one.", "Wavevectors q are in the reciprocal axes of the conventional cell.", "The remaining notes are on the crystal's structure and ground state.", "In our tests on thirteen oxides of pentavalent V, the gap in r²SCAN was from 13% narrower than the measured one to 30% wider, and more often wider."], "caution": "Some of these results are doubtful; see the notes after them.", "structure": {"cell": {"a": 8.5, "b": 5.482, "c": 7.571, "beta": 94.2}, "sites": [["Ba", "2a", 0, 0, 0], ["Ge", "2c", 0, 0, 0.5], ["V", "4i", 0.3715, 0, 0.7001], ["O", "4i", 0.2184, 0, 0.5456], ["O", "4i", 0.3163, 0, 0.9055], ["O", "8j", 0.0156, 0.2366, 0.3216]], "relaxed_in": "r²SCAN", "starting_structure": "a calculated one, made by putting other elements into a structure from the Materials Project or the Crystallography Open Database and relaxing it with the learned potential PET-OMat"}, "values": {"has_imaginary_modes": true, "most_imaginary_frequency_cm-1": -30, "most_imaginary_at": "q = (1, 0, 1/2)", "highest_frequency_cm-1": 1012, "optical_frequencies_at_gamma_cm-1": [61, 67, 126, 136, 137, 165, 174, 191, 196, 239, 249, 257, 285, 328, 330, 344, 372, 375, 406, 411, 415, 435, 466, 489, 496, 706, 757, 783, 818, 879, 938, 946, 971], "highest_longitudinal_frequency_at_gamma_cm-1": 1012, "frequencies_at_zone_boundary_cm-1": {"q = (1, 0, 1/2)": [-30, 70, 91, 93, 119, 123, 131, 160, 176, 180, 209, 212, 254, 262, 268, 272, 290, 318, 327, 362, 362, 373, 420, 428, 447, 491, 493, 500, 720, 772, 855, 872, 904, 918, 931, 1001], "q = (0, 0, 1/2)": [20, 49, 53, 62, 94, 111, 113, 160, 164, 181, 185, 206, 223, 257, 263, 287, 316, 337, 348, 369, 392, 404, 412, 419, 433, 462, 492, 523, 705, 758, 781, 822, 935, 941, 971, 987], "q = (1/2, 1/2, 0)": [26, 58, 74, 102, 118, 120, 141, 158, 191, 206, 224, 243, 249, 249, 271, 291, 298, 313, 321, 350, 350, 399, 402, 441, 450, 474, 494, 500, 749, 799, 820, 853, 909, 916, 940, 994], "q = (1, 0, 0)": [45, 54, 88, 102, 114, 118, 121, 158, 167, 200, 207, 210, 254, 261, 273, 288, 294, 312, 316, 363, 364, 369, 422, 425, 427, 492, 498, 506, 721, 771, 863, 866, 907, 908, 933, 1009], "q = (1/2, 1/2, 1/2)": [54, 67, 73, 106, 109, 121, 152, 160, 174, 194, 230, 243, 254, 255, 272, 293, 296, 310, 317, 351, 352, 396, 406, 426, 446, 486, 486, 504, 747, 797, 829, 855, 905, 913, 944, 992]}, "dispersion_cm-1": {"(ζ, 0, 0)": {"ζ = 0": [0, 0, 0, 61, 76, 126, 137, 138, 165, 174, 192, 196, 239, 249, 285, 286, 328, 344, 344, 372, 376, 406, 415, 435, 452, 466, 489, 498, 706, 757, 783, 868, 890, 938, 971, 1005], "ζ = 1/2*": [37, 51, 65, 77, 90, 119, 136, 145, 165, 182, 188, 214, 245, 268, 272, 287, 310, 318, 326, 362, 379, 397, 417, 429, 445, 474, 494, 502, 713, 765, 821, 869, 896, 935, 945, 1007], "ζ = 1": [45, 54, 88, 102, 114, 118, 121, 158, 167, 200, 207, 210, 254, 261, 273, 288, 294, 312, 316, 363, 364, 369, 422, 425, 427, 492, 498, 506, 721, 771, 863, 866, 907, 908, 933, 1009]}, "(0, ζ, 0)": {"ζ = 0": [0, 0, 0, 67, 72, 126, 136, 137, 165, 174, 191, 196, 239, 251, 257, 328, 329, 330, 372, 375, 390, 406, 411, 415, 435, 466, 489, 496, 706, 783, 818, 879, 914, 938, 946, 971], "ζ = 1/2*": [-8, 63, 75, 106, 119, 120, 150, 168, 179, 185, 223, 227, 246, 268, 279, 292, 296, 318, 333, 347, 368, 380, 394, 434, 471, 475, 476, 500, 775, 785, 814, 871, 894, 926, 930, 991], "ζ = 7/12*": [-18, 60, 79, 104, 117, 131, 154, 165, 187, 187, 218, 226, 240, 273, 275, 290, 299, 320, 331, 354, 363, 369, 395, 433, 464, 479, 482, 502, 774, 782, 821, 867, 898, 922, 929, 995], "ζ = 1": [45, 54, 88, 102, 114, 118, 121, 158, 167, 200, 207, 210, 254, 261, 273, 288, 294, 312, 316, 363, 364, 369, 422, 425, 427, 492, 498, 506, 721, 771, 863, 866, 907, 908, 933, 1009]}, "(0, 0, ζ)": {"ζ = 0": [0, 0, 0, 61, 67, 126, 137, 165, 166, 174, 193, 196, 239, 249, 258, 285, 328, 330, 344, 372, 385, 406, 415, 419, 435, 466, 489, 520, 706, 757, 783, 820, 938, 938, 971, 987], "ζ = 1/4*": [28, 28, 54, 57, 63, 120, 130, 161, 165, 180, 185, 203, 230, 254, 260, 286, 322, 334, 346, 370, 389, 405, 413, 419, 434, 464, 491, 522, 705, 758, 782, 821, 936, 940, 971, 987], "ζ = 1/2": [20, 49, 53, 62, 94, 111, 113, 160, 164, 181, 185, 206, 223, 257, 263, 287, 316, 337, 348, 369, 392, 404, 412, 419, 433, 462, 492, 523, 705, 758, 781, 822, 935, 941, 971, 987]}}, "density_of_states": {"bin_width_cm-1": 100, "percent_of_modes": [11, 18, 16, 16, 15, 2, 0, 6, 6, 10, 1], "percent_imaginary": 0.1}, "mean_frequency_cm-1": null, "zero_point_energy_meV_per_atom": null, "vibrational_entropy_J_per_K_mol_atoms": null, "isochoric_heat_capacity_J_per_K_mol_atoms": null}, "ground_state": {"method": "r²SCAN", "program": "our DFT code", "energy_above_hull_meV_per_atom": 0, "magnetic_order": "none"}, "notes_on_the_results": {"notes": ["There are imaginary modes at 1 of the 6 wavevectors that were calculated. The lowest calculated mode is 30i cm⁻¹ at q = (1, 0, 1/2). It has 71% of its kinetic energy on Ba and 26% on O, and moves the atoms mostly along b. Ba moves furthest. So the crystal would distort at 0 K, unless zero-point motion prevents it. Heat can make such a structure stable, which harmonic phonons can't show.", "The sums over the modes don't count as values, since they need every mode to be real. With every imaginary mode, which is 0.1% of all, taken as a real one of the same size, the sums over the zone give a mean frequency of 401 cm⁻¹, a zero-point energy of 74.5 meV per atom, and at 298 K an entropy of 20.3 and a heat capacity of 18.1 J/(K·mol of atoms). The lowest gap in the spectrum runs from 523 to 705 cm⁻¹."]}, "run_times": {"this_property": ["Our DFT code, r²SCAN single point, 27 runs (12 atoms, 128 k-points): 15 to 24 s each on 4 vCPUs (AMD EPYC), summing to 10 min.", "Our DFT code, r²SCAN single point, 74 runs (24 atoms, 64 k-points): 12 to 20 s each on 16 vCPUs (AMD EPYC), summing to 19 min.", "Our DFT code, r²SCAN DFPT permittivity and Born charges with their ground state (12 atoms, 63 k-points, further k-points of its own for the field's response): 11 s on 16 vCPUs (AMD EPYC).", "phonopy, phonon spectrum and thermal properties from given force constants (12 atoms): 5 s on 4 vCPUs (AMD EPYC).", "phonopy, phonon density of states from given force constants (12 atoms): 3 s on 4 vCPUs (AMD EPYC).", "phonopy, phonon dispersion from given force constants (12 atoms): 3 s on 4 vCPUs (AMD EPYC).", "Together these used 5.7 vCPU-hours."]}}